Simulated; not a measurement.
{"formula": "AgAlS2", "space_group": "I-42d", "property": "relaxed structure and ground state", "method": {"name": "r²SCAN+rVV10", "program": "dft", "in_general": "The crystal is relaxed with density functional theory in a plane-wave PAW code, using r²SCAN+rVV10, with spin. That is r²SCAN, a meta-GGA functional, with the nonlocal rVV10 term for dispersion forces. DFT starts from a learned potential's guess (PET-MAD or PET-OMat) where that lies near the starting structure, and from the starting structure too where the guess goes far. A few collinear magnetic orders are tried wherever a moment survives, and the relaxation keeps the starting symmetry unless such an order lowers it. All this is at 0 K, for perfectly ordered crystals, without zero-point energy, spin–orbit coupling or a Hubbard U."}, "structure": {"cell": {"a": 5.709, "c": 10.289}, "sites": [["Ag", "4a", 0, 0, 0], ["Al", "4b", 0, 0, 0.5], ["S", "8d", 0.2939, 0.25, 0.125]], "relaxed_in": "r²SCAN+rVV10", "starting_structure": "a measured one from the Crystallography Open Database", "before_relaxation": {"space_group": "I-42d", "cell": {"a": 5.695, "c": 10.26}, "sites": [["Ag", "4a", 0, 0, 0], ["Al", "4b", 0, 0, 0.5], ["S", "8d", 0.3, 0.25, 0.125]]}}, "values": {"volume_Å3_per_atom": 20.96, "density_g_per_cm3": 3.94, "formation_energy_eV_per_atom": -0.899, "cohesive_energy_eV_per_atom": 4.17, "band_gap_eV": 2.5, "least_direct_gap_eV": 2.5, "magnetic_order": "none"}, "measured": ["Measured at an unlisted temperature: a = 5.695 Å and c = 10.260 Å (Hahn et al., Zeitschrift für anorganische und allgemeine Chemie, 1953; COD 1509153). The relaxed volume is 0.8% larger. In the measured cell, the relaxed fractional coordinates put every atom within 0.04 Å of its measured place."], "notes_on_the_results": {"notes": ["Relaxed AgAlS₂: space group I-42d, 8 atoms in the primitive cell, 20.96 Å³ per atom, 3.94 g/cm³", "Neighbours: Ag has 4 S at 2.55 Å [AgS₄ tetrahedron, angles 105 to 119°]. Al has 4 S at 2.25 Å [AlS₄ tetrahedron]. S has 2 Al at 2.25 Å (117° apart) and 2 Ag at 2.55 Å. The shortest Ag–Ag distance is 3.84 Å, Ag–Al 3.84 Å and Al–Al 3.84 Å.", "Formation energy: −0.899 eV per atom, from fcc Ag (space group Fm-3m), fcc Al (space group Fm-3m) and orthorhombic S₈ (space group Fddd).", "Magnetism: no moments survive from a start with parallel spins.", "Band gap (r²SCAN+rVV10): 2.50 eV, direct, at Γ. The valence bands are as high at a point near k = (0.57, 0, 0), to within 0.01 eV. Here k is in the reciprocal axes of the conventional cell."]}, "run_times": {"this_calculation": ["r²SCAN+rVV10 single point, 2 runs (8 atoms): 7 s (75 k-points, spin-polarised) and 9 s (245 k-points) on 4 vCPUs (Intel Xeon).", "r²SCAN+rVV10 relaxation (8 atoms, 75 k-points, 5 steps): 8 s on 4 vCPUs (Intel Xeon).", "r²SCAN+rVV10 single point with band energies, 2 runs (8 atoms, 75 k-points): 8 s (bands at 25 k-points) and 11 s (bands at 51 k-points) on 4 vCPUs (Intel Xeon).", "Together these used 2.9 vCPU-minutes."]}}